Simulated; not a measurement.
{"reaction": "Ge2H6 → GeH2(GeH3) + H", "what": "Loss of H from digermane as a radical, in the gas", "ligands": {"GeH3": "germyl"}, "about": "Each species is calculated as one uncharged molecule in vacuum, in its lowest form found, whatever its form in a real solid, liquid or vapour. Molecules are chosen to fill series, and some have never been made.", "series": ["Loss of H from GeH3Z as a radical, in the gas"], "method": {"program": "The DFT code, in Gaussian basis sets, with all electrons and scalar relativity (X2C).", "structures": "Shapes, conformers and spins were searched with the learned potential OrbMol-v2. The lowest few of each spin were then relaxed in PBE0-D3(BJ), which also gave the harmonic vibrations. That used x2c-TZVPPall on C and H, and the energies' basis on other atoms.", "energies": "Single points on those structures, each with a search for lower electronic states, in x2c-TZVPPall (quadruple zeta from K on) with added diffuse functions, and with no counterpoise correction. Open shells are unrestricted, and so is a singlet where that lowers it. Each species has the spin that is lowest in ωB97M-V, which is the main method. ωB97M(2) is a double hybrid.", "CCSD(T)": "On restricted Hartree–Fock orbitals, in x2c-TZVPPall, plus MP2's change on going to x2c-QZVPPall with added diffuse functions. Hf to Hg instead have cc-pwCVTZ-PP and cc-pwCVQZ-PP, with core potentials. The valence is correlated, with any shells just under it, and the rest is frozen. It isn't extrapolated to a complete basis.", "thermal_terms": "An ideal gas at 1 bar, of rigid rotors with PBE0-D3(BJ)'s unscaled harmonic vibrations. The entropy of modes under about 100 cm⁻¹ is damped by Grimme's formula. Only one conformer counts, so entropies and free energies of floppy molecules are rough. All the methods share these terms, and the spin–orbit shift.", "charges_and_bond_orders": "Intrinsic charges and spin populations come from the DFT code's own form of intrinsic atomic orbitals, and bond orders are Wiberg–Mayer indices in similar orbitals.", "spin_orbit_coupling": "Only degenerate radicals' first-order lowering is counted, from their PBE0 orbitals, or for a free atom from the DFT code's built-in PBE atom."}, "check_against_measurements": "On 36 measured main-group bond enthalpies (nearly all to H, halogens or alkyls, and none of them to Ga or In), ωB97M-V is off by a mean of 10 kJ/mol (3.1%), and passes the marks that were set beforehand. Its changes between like molecules are 18% off, and 40 of the 40 clear ones have the right sign. The other methods' mean errors are PBE0-D3(BJ) 4.7% on 39, r²SCAN-D4 5.4% on 39, ωB97M(2) 3.3%, CCSD(T) 3.3% on 38. Cases that the two ωB97M functionals were probably fitted to don't count for those.", "check_of_the_search": "Of 139 random reactions that were searched again, with 2.5 times the effort and other random starts, 0 of 263 species and 2 of 32 saddles came out over 4 kJ/mol lower. The largest fall in a barrier was 41 kJ/mol (13%). The reaction enthalpies moved by a mean of 0.1 kJ/mol (0.04%). That leaves out 1 whose repeat hadn't ended.", "products_less_reactants": {"enthalpy_at_298_K_kJ_per_mol": {"ωB97M-V": 341.4, "PBE0-D3(BJ)": 331.5, "r²SCAN-D4": 333.1, "ωB97M(2)": 346.9, "CCSD(T)": 346.8}, "agreement": "The 5 values agree on its sign. They span 15 kJ/mol, or 5% of ωB97M-V's.", "its_parts_kJ_per_mol": {"ωB97M-V electronic energy": 359.5, "spin–orbit shift": 0.0, "PBE0-D3(BJ) zero-point energy": -23.9, "heating to 298 K": 5.8}, "PBE0-D3(BJ)_entropy_at_298_K_J_per_mol_K": 133, "ωB97M-V_Gibbs_energy_at_1_bar_kJ_per_mol": {"298 K": 302, "500 K": 274, "700 K": 246}, "D3(BJ)_dispersion's_part_of_PBE0's_value_kJ_per_mol": 1.1}, "the_broken_bond_in_PBE0-D3(BJ)": {"ligand": "H", "distances_Å": {"Ge–H": 1.528}, "bond_order": 0.97, "relaxed_force_constant_N_per_m": 267, "ligand's_intrinsic_charge_e": -0.07, "ligand's_Bader_charge_e": -0.34, "electronic_energy_to_part_the_unrelaxed_fragments_kJ_per_mol": 350, "their_relaxation_afterwards_kJ_per_mol": {"the rest": -1, "the ligand": 0}}, "ceilings_on_the_rate": {"method": "A rough ceiling, as no path was searched: the equilibrium constant, times the rate at which the two products would rejoin if every collision of hard spheres 5 Å across did so, and at most kT/h. A barrier to rejoining, a change of spin or the need to line up makes the real rate lower, perhaps by powers of ten. It's the forward rate alone, in the high-pressure limit, so a small molecule at a reactor's pressure can be far slower, and a surface far faster. The rates aren't checked against measurements, and an error of 10 kJ/mol changes one 8-fold at 300 °C. The methods share their entropies, whose error can be tenfold too, and isn't in the spread.", "200 °C": {"log10_of_the_rate_per_s": {"ωB97M-V": -20.1, "PBE0-D3(BJ)": -19.0, "r²SCAN-D4": -19.2, "ωB97M(2)": -20.7, "CCSD(T)": -20.7}, "spread_across_methods_in_powers_of_ten": 1.7, "in_ωB97M-V": {"set_by": "the products' parting", "ΔH_kJ_per_mol": 344, "log10_of_the_prefactor_of_exp(−ΔH/RT)_per_s": 17.8}}, "300 °C": {"log10_of_the_rate_per_s": {"ωB97M-V": -13.5, "PBE0-D3(BJ)": -12.6, "r²SCAN-D4": -12.8, "ωB97M(2)": -14.0, "CCSD(T)": -14.0}, "spread_across_methods_in_powers_of_ten": 1.4, "in_ωB97M-V": {"set_by": "the products' parting", "ΔH_kJ_per_mol": 345, "log10_of_the_prefactor_of_exp(−ΔH/RT)_per_s": 17.9}}, "400 °C": {"log10_of_the_rate_per_s": {"ωB97M-V": -8.9, "PBE0-D3(BJ)": -8.1, "r²SCAN-D4": -8.2, "ωB97M(2)": -9.3, "CCSD(T)": -9.3}, "spread_across_methods_in_powers_of_ten": 1.2, "in_ωB97M-V": {"set_by": "the products' parting", "ΔH_kJ_per_mol": 345, "log10_of_the_prefactor_of_exp(−ΔH/RT)_per_s": 17.9}}}, "species": [{"species": "Ge2H6", "name": "digermane", "formula": "H6Ge2", "spin": "singlet", "starts_relaxed": {"by the learned potential": 16, "by DFT, until clearly higher": 4}, "in_PBE0-D3(BJ)": {"bonds_to_the_centre": [{"ligand": "H", "count": 3, "distances_Å": {"Ge–H": 1.528}, "bond_order": 0.97, "relaxed_force_constant_N_per_m": 267, "ligand's_intrinsic_charge_e": -0.07}, {"ligand": "GeH3", "count": 1, "distances_Å": {"Ge–Ge": 2.407}, "bond_order": 1.0, "relaxed_force_constant_N_per_m": 157, "ligand's_intrinsic_charge_e": 0.0}], "angles_degrees": {"Ge–Ge–H": [110], "H–Ge–H": [109]}, "centre's_charge_e": {"intrinsic": 0.21, "Bader": 1.01}, "dipole_moment_D": 0.0, "highest_filled_level_eV": -8.16, "orbital_gap_eV": 7.85, "zero_point_energy_kJ_per_mol": 121.1, "entropy_at_298_K_J_per_mol_K": 299, "strongest_harmonic_infrared_bands_[cm⁻¹,km/mol]": [[359, 33], [755, 451], [893, 123], [2136, 152], [2154, 460]], "atoms_Å": "Ge 0.000 0.000 0.000; H 0.716 -0.755 -1.120; H -1.397 0.384 -0.487; H -0.142 -0.933 1.202; Ge 1.244 1.969 0.609; H 1.383 2.902 -0.593; H 2.642 1.585 1.092; H 0.530 2.723 1.731"}}, {"species": "GeH2(GeH3)", "name": "(germyl)dihydridogermanium", "formula": "H5Ge2", "spin": "doublet", "⟨S²⟩_in_ωB97M-V": 0.752, "starts_relaxed": {"by the learned potential": 24, "by DFT, until clearly higher": 4}, "in_PBE0-D3(BJ)": {"bonds_to_the_centre": [{"ligand": "H", "count": 2, "distances_Å": {"Ge–H": 1.536}, "bond_order": 0.97, "relaxed_force_constant_N_per_m": 254, "ligand's_intrinsic_charge_e": -0.06}, {"ligand": "GeH3", "count": 1, "distances_Å": {"Ge–Ge": 2.409}, "bond_order": 1.01, "relaxed_force_constant_N_per_m": 147, "ligand's_intrinsic_charge_e": 0.02}], "angles_degrees": {"Ge–Ge–H": [113], "H–Ge–H": [109]}, "centre's_charge_e": {"intrinsic": 0.11, "Bader": 0.62}, "centre's_intrinsic_spin_population": 0.94, "dipole_moment_D": 0.18, "highest_filled_level_eV": -6.11, "orbital_gap_eV": 3.24, "zero_point_energy_kJ_per_mol": 97.2, "entropy_at_298_K_J_per_mol_K": 317, "strongest_harmonic_infrared_bands_[cm⁻¹,km/mol]": [[778, 345], [2082, 113], [2114, 199], [2149, 86], [2157, 137]], "atoms_Å": "Ge 0.000 0.000 0.000; H -0.409 -0.706 1.301; H -0.487 1.456 0.048; Ge 2.350 -0.200 -0.493; H 3.215 0.459 0.586; H 2.641 0.471 -1.833; H 2.720 -1.679 -0.585"}}, {"species": "H", "name": "hydrogen atom", "formula": "H", "smiles": "[H]", "spin": "doublet", "⟨S²⟩_in_ωB97M-V": 0.75}], "run_times": ["search over shapes, conformers and spins, with the learned potential OrbMol-v2, 2 runs (7 to 8 atoms): 25 to 32 s each on 4 vCPUs (AMD EPYC).", "PBE0-D3(BJ) relaxations and vibrations, in the DFT code, 3 runs (1 to 8 atoms): 4 to 348 s each on 4 vCPUs (AMD EPYC, Intel Xeon).", "single points in four functionals, with PBE0's charges and bond orders, in the DFT code, 3 runs (1 to 8 atoms): 7 to 71 s each on 4 vCPUs (AMD EPYC, Intel Xeon).", "CCSD(T) in a triple-zeta basis, and MP2 in a quadruple-zeta one, in the DFT code, 2 runs (7 to 8 atoms): 24 to 46 s each on 8 vCPUs (AMD EPYC).", "CCSD(T) in a triple-zeta basis, and MP2 in a quadruple-zeta one, in the DFT code (1 atoms): 2 s on 4 vCPUs (AMD EPYC).", "PBE0-D3(BJ) single points of the two unrelaxed fragments, in the DFT code (7 atoms): 7 s on 4 vCPUs (AMD EPYC)."]}